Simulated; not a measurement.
{"formula": "Tl4Y3BiS8", "space_group": "R-3m", "property": "Bader charges", "method": {"name": "r²SCAN+rVV10, with Bader's analysis of the density", "program": "our DFT code", "known_error": "In our tests on over 100 crystals, our DFT code's and VASP's mean charges of an element differed by 0.01 e in the median, and by about 0.3 e at most, in perchlorates, where our DFT code's match a calculation with all the electrons."}, "notes": ["Sites are numbered by element in the order of the structure's list, and are given only where an element's atoms differ by 0.05 e or more.", "A Bader charge is not an oxidation state: in a salt it's usually smaller, and in an alloy it also counts how the atoms share the space.", "Our own script averages the atoms' charges, and gives any maximum of the density on a bond between two like atoms of a non-metal or metalloid to those atoms.", "The values leave out spin–orbit coupling.", "The remaining notes are on the crystal's structure and ground state.", "Without spin–orbit coupling, the gap in r²SCAN+rVV10 of a compound of Pb, Bi or Po can be far wider than the real one, as it is in PbTe and Bi₂Te₃.", "With spin–orbit coupling a gap in r²SCAN+rVV10 is usually too narrow, so it needn't be nearer the real one than the gap without."], "values": {"mean_charges_e": {"Tl": 0.61, "Y": 2.02, "Bi": 1.37, "S": -1.24}, "charges_of_unlike_sites_e": {"S1": -1.32, "S2": -1.21}, "mean_basin_volumes_Å3": {"Tl": 29.5, "Y": 14.6, "Bi": 21.5, "S": 29.2}}, "structure": {"cell": {"a": 8.046, "c": 22.292}, "sites": [["Tl", "3a", 0, 0, 0], ["Tl", "9e", 0.5, 0, 0], ["Y", "9d", 0.5, 0, 0.5], ["Bi", "3b", 0, 0, 0.5], ["S", "6c", 0, 0, 0.2332], ["S", "18h", 0.1632, 0.8368, 0.0989]], "relaxed_in": "r²SCAN+rVV10", "starting_structure": "a calculated one from the Alexandria database"}, "ground_state": {"method": "r²SCAN+rVV10", "program": "our DFT code", "energy_above_hull_meV_per_atom": 0, "magnetic_order": "none"}, "run_times": {"this_property": ["Our DFT code, r²SCAN+rVV10 single point with Bader charges (16 atoms, 100 k-points): 37 s on 4 vCPUs (Intel Xeon)."]}}